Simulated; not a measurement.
{"fragment": "SiCl2", "formula": "SiCl2", "face": "CoSi(100)", "about": "Part of a network of reactions for the thermal atomic layer deposition of CoSi on itself. The slab was cut from the crystal at rev-vdW-DF2's lattice (a = 4.419 Å), and is 7.5 Å thick, with its lowest 50% of atoms held and Co and Si outermost. In rev-vdW-DF2 it had the lowest surface energy, by only 1 to 3%, of 29 endings of 6 low-index faces that aren't polar, each in its smallest cell, at chemical potentials midway between those of the film's equilibria with its two neighbouring solids. In rev-vdW-DF2's tests of this slab with Cl, CO and an adatom, a finer k-mesh than the energies' moved an energy of adsorption by up to 0.008 eV (0.5%), a wider cell (where the site was the same) by 0.005 eV (0.3%), and more held layers by 0.01 eV (0.7%), where the percentages are of those energies' mean size. The clean slab has no moment in rev-vdW-DF2, but r²SCAN+rVV10 has a magnetic state that is 20 meV an atom lower, which isn't used.", "method": "Plane-wave PAW DFT. rev-vdW-DF2 made the structures and vibrations, from starts that learned potentials proposed, and r²SCAN+rVV10, optB88-vdW and RPBE are single points on those structures. optB88-vdW is close kin to rev-vdW-DF2, so their agreement shows little, and RPBE has no dispersion, so it binds large fragments too weakly. A star marks what is adsorbed. Each fragment is alone in its cell on a clean face, where a film that grows is crowded and rough. Energies are electronic, with no zero-point energy unless they say so. The slab is Co48Si48, with its lowest 48 atoms held, in a cell of 1.17 nm² by 25 Å, with a dipole correction. Its k-mesh is 2×2 shifted for structures and 3×3 for energies, which are extrapolated from a Gaussian smearing of 0.2 eV. Each energy had a search for lower electronic states. rev-vdW-DF2's also tested for a magnet, and the other methods have spin only where it found one. Free molecules and solids were relaxed in rev-vdW-DF2 too, in cells and meshes of their own, and each method has one cutoff for them and the slab. Atoms count as bonded within 1.22 times the sum of their covalent radii plus 0.1 Å, and hollows of different stacking aren't told apart. Wavenumbers are with the slab held still, so by the reduced mass the stretch of a bond to one of its atoms is too low, by up to about half where that atom is much the lighter.", "search": "The learned potential PET-MAD relaxed 112 starts, which were made by docking it at random sites. It then tried 64 changes to the lowest. Another learned potential relaxed 144 more starts. DFT relaxed 5 of the proposed structures.", "known_errors": ["Against 9 binding energies of H, O and small molecules on Ru, Rh and Ir, derived from measurements, the mean absolute error was 0.33 eV (29% of the mean size) in rev-vdW-DF2, 0.49 (43%) in r²SCAN+rVV10, 0.33 (29%) in optB88-vdW and 0.29 (25%) in RPBE. In rev-vdW-DF2, all of them were too strong. RPBE's error is mostly that of NH₃ and two alkanes, which it binds too weakly or not at all. In rev-vdW-DF2, 7 differences between them of over 0.2 eV (0.61 on average) were 25% off, and 100% had the right sign. So rev-vdW-DF2 missed our pass mark (0.2 eV and 25%, with differences under 50% off and 85% right in sign). Trends between faces are barely tested. No measured case had a halogen, a precursor or a large ligand, or was on Mo or a compound.", "A random 75 early fragments were searched again, about three times as hard and from another seed. In rev-vdW-DF2 that found a state over 0.1 eV lower (3% of a mean formation energy) in 6 of them, by at most 0.8 eV. The larger ones among them had had about 50 to 65 starts on PET-MAD, where later ones have 112."], "adsorption_energy_eV": {"reaction": "SiCl2(g) → SiCl2*", "rev-vdW-DF2": -2.42, "r²SCAN+rVV10": -2.89, "optB88-vdW": -2.29, "RPBE": -1.55, "range": "1.34 eV, 59% of their mean size (0.60 eV without RPBE)", "signs": "agree"}, "formation_energy_eV": {"reaction": "2 HCl(g) + SiH4(g) → SiCl2* + 3 H2(g)", "rev-vdW-DF2": -2.62, "r²SCAN+rVV10": -2.81, "optB88-vdW": -2.54, "RPBE": -1.64, "range": "1.17 eV, 49% of their mean size (0.27 eV without RPBE)", "signs": "agree"}, "desorption": {"about": "Whole, by detailed balance with an ideal gas, assuming that every collision sticks with no barrier, on 15 sites a nm². It may react sooner. The adsorbate's atoms vibrate harmonically on a rigid slab, with imaginary modes and those under 50 cm⁻¹ raised to that, which understates the entropy of what is loosely bound.", "°C": [200, 300, 400], "rev-vdW-DF2_zero_point_change_on_adsorbing_eV": 0.04, "free_energy_of_adsorption_at_10_Pa_eV": {"rev-vdW-DF2": [-1.1, -0.84, -0.58], "r²SCAN+rVV10": [-1.57, -1.31, -1.05], "optB88-vdW": [-0.97, -0.71, -0.45], "RPBE": [-0.23, 0.03, 0.29]}, "log10_rate_constant_per_s": {"rev-vdW-DF2": [-7.8, -3.5, -0.5], "r²SCAN+rVV10": [-12.8, -7.6, -4.0], "optB88-vdW": [-6.4, -2.4, 0.5], "RPBE": [1.5, 4.1, 6.0], "range": [14.3, 11.7, 10.0], "range_without_RPBE": [6.4, 5.2, 4.5]}}, "in_rev-vdW-DF2": {"bonded": "Cl to 1 Co; Si to 2 Co and 1 Si", "bonds_to_the_slab_Å": {"Cl1–Co(s)": [2.38], "Si2–Co(s)": [2.26, 2.31], "Si2–Si(s)": [2.57]}, "own_bonds_Å": {"Cl1–Si2": 2.27, "Si2–Cl3": 2.11}, "bader_charge_e": -0.1, "bader_charges_e": {"Cl1": -0.63, "Si2": 1.24, "Cl3": -0.71}, "work_function_eV": {"clean": 4.79, "with_it": 5.04}, "d_band_centre_of_the_bonded_atoms_when_clean_eV": -1.15, "largest_move_of_a_slab_atom_Å": 0.2, "wavenumbers_cm-1": "56 70 93 126 180 207 210 332 490", "poses_and_their_eV_above_it_on_the_structures_mesh": [["Cl to 1 Co; Si to 2 Co and 1 Si", 0.0], ["Si to 2 Co and 2 Si; Cl to 1 Co", 0.01], ["Cl to 1 Co; Si to 2 Co and 2 Si", 0.03], ["Cl to 1 Co (×2); Si to 1 Co and 2 Si", 0.09], ["Si to 1 Co and 2 Si; Cl to 1 Co", 0.11]], "structure_Å": "Cl1 0.00 0.00 2.26; Si2 -1.01 1.83 1.38; Cl3 -0.42 3.18 2.88; Co(s) 0.18 -0.87 0.05; Co(s) -0.33 1.65 -0.82; Si(s) -1.99 -0.02 -0.12; Co(s) -2.78 2.16 0.01"}, "run_times": ["a search for a fragment's poses with the learned potential PET-MAD (99 atoms): 588 s on 16 vCPUs (AMD EPYC).", "relaxations with a learned potential, and not DFT (99 atoms): 10 s on one shared H100.", "rev-vdW-DF2 relaxation of a slab, 6 runs (96 to 99 atoms): 26 to 172 s each on 16 vCPUs (AMD EPYC).", "rev-vdW-DF2 single point on a slab, with a search for lower electronic states, 4 runs (96 to 99 atoms): 18 to 592 s each on 16 vCPUs (AMD EPYC).", "r²SCAN+rVV10 single point on a slab, with a search for lower electronic states, 2 runs (96 to 99 atoms): 173 to 240 s each on 16 vCPUs (AMD EPYC).", "optB88-vdW single point on a slab, with a search for lower electronic states, 2 runs (96 to 99 atoms): 42 to 65 s each on 16 vCPUs (AMD EPYC).", "RPBE single point on a slab, with a search for lower electronic states, 2 runs (96 to 99 atoms): 36 to 70 s each on 16 vCPUs (AMD EPYC, Intel Xeon).", "rev-vdW-DF2 force constants of an adsorbate by finite differences in the DFT code (99 atoms): 395 s on 16 vCPUs (AMD EPYC)."]}